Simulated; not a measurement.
{"formula": "Sr2CuO2IBr", "space_group": "I4mm", "property": "effective masses", "method": {"name": "r²SCAN+rVV10 without spin–orbit coupling or phonons, as the bare bands' conductivity masses, averaged over each edge's carriers at 300 K", "program": "The DFT code and BoltzTraP2 26.3.1", "known_error": "We have no test on magnets, whose masses depend strongly on the functional."}, "notes": ["A carrier's mass is the harmonic mean over directions.", "The distance to the next band is the least at one k-point, among the states within 0.1 eV of the edge.", "The moments are held in their order, which a real crystal may have lost at 300 K. Another order, even of nearly the same energy, can halve or double a heavy mass.", "Values are capped at 50 mₑ. A heavier mass is only rough, and the interpolation's noise can make it far too light.", "The remaining notes are on the crystal's structure and ground state.", "Without a U, the gap in r²SCAN+rVV10 of a compound with moments on an open d shell can be several times too narrow.", "r²SCAN+rVV10 can choose the wrong magnetic order, or give one to a crystal that really has none."], "caution": "Some of these results are doubtful; see the notes after them.", "structure": {"cell": {"a": 3.993, "c": 18.622}, "sites": [["Sr", "2a", 0, 0, 0], ["Sr", "2a", 0, 0, 0.178], ["Cu", "2a", 0, 0, 0.5878], ["O", "4b", 0, 0.5, 0.0878], ["I", "2a", 0, 0, 0.4049], ["Br", "2a", 0, 0, 0.751]], "relaxed_in": "r²SCAN+rVV10", "starting_structure": "a calculated one from the Open Quantum Materials Database"}, "values": {"electron_mass_mₑ": 1.1, "electron_masses_by_direction_mₑ": {"in the ab plane": 0.74, "along c": "over 50"}, "electron_density_of_states_mass_mₑ": 2.2, "effective_density_of_conduction_states_at_300_K_per_cm3": 8.3e+19, "distance_to_the_next_conduction_band_of_its_spin_eV": 3.7, "hole_mass_mₑ": 0.62, "hole_masses_by_direction_mₑ": {"in the ab plane": 0.41, "along c": "over 50"}, "hole_density_of_states_mass_mₑ": 2.3, "effective_density_of_valence_states_at_300_K_per_cm3": 8.5e+19, "distance_to_the_next_valence_band_of_its_spin_eV": 0.49}, "ground_state": {"method": "r²SCAN+rVV10", "program": "dft", "energy_above_hull_meV_per_atom": 3, "magnetic_order": "antiferromagnetic"}, "notes_on_the_results": {"notes": ["Electrons: 0.74 mₑ in the ab plane and 260 along c, with a harmonic mean of 1.12. Their density-of-states mass, with all bands and valleys, is 2.22 mₑ. At the edge's own wavevector, the next band of its spin lies 3.94 eV higher. Among the states within 0.1 eV of the edge, that vertical distance falls to about 3.70 eV.", "Holes: 0.41 mₑ in the ab plane and 850 along c, with a harmonic mean of 0.62. Their density-of-states mass, with all bands and valleys, is 2.26 mₑ. At the edge's own wavevector, the next band of its spin lies 0.93 eV lower. Among the states within 0.1 eV of the edge, that vertical distance falls to about 0.49 eV.", "HSE06 puts a band edge in another valley, so the masses may differ from these.", "The gap of these bands, 0.56 eV, is well under HSE06's, 2.50, but HSE06 can overstate the gaps of such compounds, so either may be the nearer.", "The magnetic cell is twice as large as the crystal's primitive cell. That folds the bands, so the next band can be the same one, brought from another wavevector."]}, "run_times": {"this_property": ["r²SCAN+rVV10 single point with band energies, 7 runs (14 atoms, 128 k-points, spin-polarised): from 17 s (bands at 44 k-points) to 2.5 min (bands at 320 k-points) on 16 vCPUs, summing to 9.1 min.", "BoltzTraP2, band interpolation and Boltzmann transport (14 atoms, 6 bands, 652 irreducible k-points): 18 s on 4 vCPUs (AMD EPYC).", "Together these used 2.5 vCPU-hours."]}}